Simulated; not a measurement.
{"formula": "Cs2Cr2O7", "space_group": "C2/c", "property": "refractive index and optical absorption", "method": {"name": "r²SCAN by independent particles, moved to HSE06's gap, without excitons, local fields, phonons or spin–orbit coupling", "program": "dft", "known_error": "In our tests on 54 crystals with direct gaps over 1.2 eV, it missed the refractive index measured below the gap by 3% on average, while Abbe numbers were about a quarter too high, and absorption near the edge was often only half the measured."}, "notes": ["The chromate ion also absorbs light below this gap, by an excitation within the ion, so the gap is no edge of absorption. The onsets and the Abbe number are then too high, and the index too low.", "The onsets share the error of HSE06's gap. We have no test on chromates, and in our tests on 35 oxides of other early transition metals with wide gaps, HSE06 lay 1.0 eV above the measured edge of absorption on average.", "Coordinates of k are in the reciprocal axes of the conventional cell.", "The remaining notes are on the crystal's structure and ground state.", "In a chromate or an alkali metal's vanadate, the gap in r²SCAN can be too wide, as four were by 15 to 23% in our tests."], "values": {"refractive_index_at_long_wavelengths": 1.85, "electronic_permittivity": 3.44, "refractive_index_at_589_nm": 1.91, "refractive_index_at_589_nm_by_polarisation": {"at 32° from a": 1.87, "along b": 1.91, "at 31° from c": 1.95}, "birefringence_at_long_wavelengths": 0.077, "birefringence_at_589_nm": 0.086, "abbe_number": 20, "onset_of_direct_absorption_at_1_per_μm_eV": 4.39, "onset_above_band_gap_eV": 0.03, "onset_of_direct_absorption_at_10_per_μm_eV": 4.42, "direct_absorption_at_589_nm_per_μm": 0, "efficiency_of_an_ideal_solar_cell_0.5_μm_thick_by_direct_absorption_percent": 0.0}, "measured": ["Measured: refractive index 1.95 (at 589 nm, monoclinic crystal)."], "structure": {"cell": {"a": 13.818, "b": 7.901, "c": 8.075, "beta": 91.06}, "sites": [["Cs", "8f", 0.1453, 0.1469, 0.3397], ["Cr", "8f", 0.0983, 0.3301, 0.8486], ["O", "4e", 0, 0.5636, 0.25], ["O", "8f", 0.0584, 0.2063, 0.9905], ["O", "8f", 0.1519, 0.2161, 0.7125], ["O", "8f", 0.1727, 0.467, 0.9242]], "relaxed_in": "r²SCAN", "starting_structure": "a guess, made by putting other elements into another crystal's structure, and relaxing or resizing it with learned potentials"}, "ground_state": {"method": "r²SCAN", "program": "dft", "energy_above_hull_meV_per_atom": 0, "magnetic_order": "none"}, "notes_on_the_results": {"notes": ["Every transition is moved up by 1.20 eV, which makes the least direct gap 4.39 eV, as in HSE06. The band gap in HSE06 is 4.36 eV, and without phonons nothing is absorbed between the two.", "The transition across r²SCAN's least direct gap, at a point near k = (0.33, 0.4, 0.17), is weak: its Kane energy 2|p|²/m is 0.02 eV, as a mean over polarisations. The first transition at that point whose mean Kane energy is 1 eV or more lies 0.70 eV higher. But absorption is strong just above that gap, so the transition across the least direct gap doesn't describe the edge.", "The polarisations' onsets lie close together: their spread, from where one reaches 1 per μm to where all do, is 0.01 eV.", "Up to 11 eV, the mean ε₂, smoothed by 0.1 eV, has 7 peaks, of which the lowest in energy and the most prominent are 6.2 at 5.1 eV, 3.5 at 5.9 eV, 4.0 at 7.0 eV and 4.1 at 8.4 eV."]}, "run_times": {"this_property": ["HSE06 single point with band energies (22 atoms, 18 k-points, bands at 8 k-points): 20 s on 16 vCPUs (AMD EPYC).", "r²SCAN single point with independent-particle optics (22 atoms, 36 k-points, 193 bands, k·p interpolation between the k-points): 2.8 min on 4 vCPUs (Intel Xeon).", "r²SCAN single point with independent-particle optics (22 atoms, 36 k-points, 1 k-point for the optics, 60 empty bands): 80 s on 4 vCPUs (Intel Xeon).", "Together these used 22 vCPU-minutes."]}}